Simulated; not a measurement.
{"formula": "TiWRh6", "space_group": "P-6m2", "property": "Bader charges", "method": {"name": "r²SCAN, with Bader's analysis of the density", "program": "our DFT code", "known_error": "In our tests on over 100 crystals, our DFT code's and VASP's mean charges of an element differed by 0.01 e in the median, and by about 0.3 e at most, in perchlorates, where our DFT code's match a calculation with all the electrons."}, "notes": ["A Bader charge is not an oxidation state: in a salt it's usually smaller, and in an alloy it also counts how the atoms share the space.", "Our own script averages the atoms' charges, and gives any maximum of the density on a bond between two like atoms of a non-metal or metalloid to those atoms.", "Electrons between the atoms, as in an electride, count as an atom's unless the density has a maximum there.", "The values leave out spin–orbit coupling."], "values": {"mean_charges_e": {"Ti": 1.55, "W": 1.08, "Rh": -0.44}, "mean_basin_volumes_Å3": {"Ti": 8.9, "W": 13.2, "Rh": 15.0}}, "structure": {"cell": {"a": 5.443, "c": 4.36}, "sites": [["Ti", "1a", 0, 0, 0], ["W", "1d", "1/3", "2/3", 0.5], ["Rh", "3j", 0.5004, 0.4996, 0], ["Rh", "3k", 0.8318, 0.1682, 0.5]], "relaxed_in": "r²SCAN", "starting_structure": "a calculated one from the Open Quantum Materials Database"}, "ground_state": {"method": "r²SCAN", "program": "our DFT code", "energy_above_hull_meV_per_atom": 0, "magnetic_order": "none"}, "run_times": {"this_property": ["Our DFT code, r²SCAN single point with Bader charges (8 atoms, 972 k-points): 38 s on 4 vCPUs (AMD EPYC)."]}}